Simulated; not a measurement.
{"formula": "YCo3Si2", "space_group": "P6/mmm", "property": "relaxed structure and formation energy", "method": {"name": "r²SCAN", "program": "dft", "known_error": "On alloys and other crystals with few anions or none in our tests, it missed measured formation enthalpies by 0.05 eV per atom and volumes by 1.5% on average. Its competing phases and elements may have used any of our builds. Put on one zero, their energies agreed within 0.13 meV per atom in nine of ten, but about one magnetic run in fifty ended in another state."}, "notes": ["A learned potential took the relaxation's first steps, and DFT finished it. No distortion of lower symmetry was looked for, except any that an order of spins or orbitals brings, so the crystal may be unstable against one.", "The hull is built from a list of measured and predicted phases of these elements, in the same method. Most of those were relaxed by a learned potential and then loosely by DFT, which in a few left the potential's cell as it was.", "In our tests the cohesive energies of 22 transition metals missed by 0.4 eV per atom on average, and a compound carries its elements' errors in proportion.", "The states at the Fermi level are averaged over about 0.1 eV.", "The formation energy is relative to hcp Y (ferromagnetic in r²SCAN, unlike the real metal; the moments lower that metal by about 40 meV per Y atom), ferromagnetic fcc Co (lower in r²SCAN than its usual form) and diamond Si.", "r²SCAN puts the magnetic metals Cr, Fe and Co too low in energy beside many of their compounds, so one that has been made can seem unstable, most of all where that element is among its competing phases. In our tests, the formation energies of CoSb, Co₂P, Zr₂Co, HfCo₂, FeGe, FeSi and Cr₃Si lay about 0.1 to 0.2 eV per atom above measured ones, but those of Pt's alloys with Cr or Fe (CrPt₃, FePt, FePt₃ and Fe₃Pt) lay about as far below."], "structure": {"cell": {"a": 5.16, "c": 3.476}, "sites": [["Y", "1a", 0, 0, 0], ["Co", "3g", 0.5, 0, 0.5], ["Si", "2c", "1/3", "2/3", 0]], "relaxed_in": "r²SCAN", "before_relaxation": {"source": "a calculated one from the Open Quantum Materials Database", "space_group": "P6/mmm", "cell": {"a": 5.152, "c": 3.506}, "sites": [["Y", "1a", 0, 0, 0], ["Co", "3g", 0.5, 0, 0.5], ["Si", "2c", "1/3", "2/3", 0]]}}, "values": {"formation_energy_eV_per_atom": -0.587, "energy_above_hull_meV_per_atom": 46, "cohesive_energy_eV_per_atom": 5.19, "band_gap_eV": 0.0, "states_at_fermi_level_per_eV_per_atom": 0.4, "unenhanced_sommerfeld_coefficient_mJ_per_K2_per_mol_of_atoms": 0.94, "density_g_per_cm3": 6.67, "volume_Å3_per_atom": 13.36, "magnetic_order": "none", "dimensions_of_bonding": 3, "is_polar": false, "nearest_neighbours_Å": {"Co–Si": 2.29, "Y–Si": 2.98}, "neighbours": {"Y": "6 Si at 2.98 Å, 12 Co at 3.11 Å and 2 Y at 3.48 Å", "Co": "4 Si at 2.29 Å, 4 Co at 2.58 Å and 4 Y at 3.11 Å", "Si": "6 Co at 2.29 Å, 3 Si at 2.98 Å and 3 Y at 2.98 Å"}, "lowest_mixture_of_other_formulas": [{"formula": "YCo2Si2", "space_group": "I4/mmm", "share_of_atoms": 0.833, "formation_energy_eV_per_atom": -0.76, "structure_is_from": "the Materials Project"}, {"formula": "Co", "share_of_atoms": 0.167}], "energy_above_that_mixture_meV_per_atom": 46}, "notes_on_the_results": {"notes": ["Another structure of this formula, one built by analogy with a form of ErCo₃Si₂, in space group Imma, lies 21 meV per atom below the crystal. That structure has a formation energy of −0.608 eV per atom and 13.3 Å³ per atom, and is listed with 12 atoms in its primitive cell. On its own mesh of k-points, that structure's gap is zero in r²SCAN.", "No lower state came from starting with parallel or opposed spins."]}, "run_times": {"relaxation_and_ground_state": ["The learned potential PET-OMat, first guess at the structure, which DFT may not use (6 atoms): 10 s on 4 vCPUs (Intel Xeon).", "r²SCAN single point, 12 runs: from 7 s (6 atoms, 480 k-points, light settings) to 83 s (12 atoms, 240 k-points, spin-polarised, light settings) on 4 vCPUs, summing to 5.2 min.", "r²SCAN relaxation (6 atoms, 539 k-points, 5 steps): 10 s on 4 vCPUs (Intel Xeon).", "r²SCAN single point with band energies (6 atoms, 704 k-points, bands at 234 k-points): 15 s on 4 vCPUs (AMD EPYC).", "Together these used 23 vCPU-minutes."]}}